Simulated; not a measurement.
{"material": "amorphous SiO₂/largely crystalline HfO₂ with an oxide layer of 75% Pb and 25% Sc", "family": "dipole layers between amorphous silica and largely crystalline hafnia", "design": {"dopant": "Sc", "codopant": "Pb", "share": 75}, "added_cations_1e14_per_cm2": {"Pb": 5.44, "Sc": 1.81}, "method": "Learned potentials made this structure. NEP89 quenched the two films, and PET-MAD relaxed them, and then, with every mass set to 25 u, melted the middle of the stack at 5000 K, held it at 3200 K for 4.5 ps, cooled it to 1400 K in 9 ps and then to 100 K, and relaxed it. r²SCAN at 500 eV (PAW, Γ point, dipole correction) then relaxed it for up to 12 steps, towards 0.12 eV/Å. Atoms tagged 0 stayed where the potentials put them, and those tagged 2 moved as one body. The undoped stacks' and crystalline oxides' values were calculated beforehand in the DFT code, with the same PAW files. A threshold shift is the vacuum step of a blank, which is the same stack with a layer of HfO₂, less this stack's.", "check_against_measurements": "This method missed its check: for six elements, differences between mean shifts were 0.32 V off, where 0.25 was allowed and predicting no change gives 0.44. That supports a large change's direction, and not its size. The other quantities are unchecked. No measured shift was compared for Pb. Measured with Sc alone, in other stacks: −0.05 V for a whole film of its oxide, with fixed charge taken out (Adachi et al., ECS Transactions 11(4), 157, 2007).", "limits": "There is no silicon channel, gate metal or fixed charge, and the layer was put at the interface by hand. The potentials have no explicit long-range electrostatics. PET-MAD's energies favour large dipoles more than r²SCAN's do, so it probably exaggerates differences between layers. The slab's free faces can set its gap. The melt's height is fixed by an assumed volume for each oxide, which the added thickness mostly repeats.", "note": "This is one small glass. Its step scatters from glass to glass by 0.6 to 1.2 V, depending on the layer, so only the mean of many is a prediction. A state's shares are as the DFT code divides it among the atoms, and another division would give other shares.", "zero_of_the_shifts": "The blank only adds HfO₂ to HfO₂, which should shift nothing, yet its vacuum step lies 0.26 ± 0.05 V from that of the stack with no layer, for an unknown cause. So the zero of these shifts is unsure by about that much, and those from the blank were mostly more negative than the measured ones.", "threshold_shift_of_all_cells_V": {"mean": -0.781, "standard_error": 0.069, "cells": 127, "mean_from_the_stack_with_no_layer": -0.507}, "r2SCAN": {"vacuum_step_hafnia_less_silica_eV": -0.138, "slab_gap_eV": 3.033, "highest_filled_state_shares": {"O": 0.73, "Si": 0.0, "Hf": 0.05, "Pb": 0.21, "Sc": 0.0}, "lowest_empty_state_shares": {"O": 0.34, "Si": 0.01, "Hf": 0.04, "Pb": 0.59, "Sc": 0.02}, "threshold_shift_V": -0.316, "largest_force_left_eV_per_angstrom": 0.106, "dopants": {"Pb": {"effective_coordination_number": 3.82, "oxygen_bond_angstrom": 2.406, "share_of_its_oxygens_on_Si": 0.35, "share_of_its_oxygens_on_Hf": 0.61}, "Sc": {"effective_coordination_number": 3.97, "oxygen_bond_angstrom": 1.995, "share_of_its_oxygens_on_Si": 0.33, "share_of_its_oxygens_on_Hf": 0.33}}, "Si_O_Si_bridges": 43, "oxygens_on_one_Si": 10, "O_O_bonds": 0}, "structure_from_the_learned_potentials": {"cell_angstrom": [10.5, 10.5, 30.0], "elements": "O O Si Si Si O O O Si O O Si O O Si O Si O Si Si O O O O O Si O Si O O O O Si O Si Si O O Si O O O O Si O O O O O O Si O O Si O O O O O O Si O Si O Si Si O O O Si Si O O O O O O O Hf O O Hf O Hf O Hf Hf O Hf O Hf Hf O O Hf O O O Hf O O O O O O Hf O O Hf O O Hf O O Hf O Hf O Hf O Hf Hf Hf O Hf O Hf O O O Hf O O O O O O O O O Hf O O Hf O Pb Pb O O Pb O Sc O O O O Pb Pb O Sc Pb", "tags": "11100011100110011011101000011110000000100010011110101111001111101011100022111121112122111221121122212221122111211111211112212211121212112211111211111111111111111", "positions_angstrom": [[4.01, 2.138, 9.949], [10.012, 0.141, 11.361], [0.667, 5.659, 11.234], [5.177, 0.056, 7.048], [10.236, 8.836, 7.434], [8.065, 0.122, 8.747], [2.204, 0.294, 19.178], [3.362, 10.212, 10.301], [6.738, 1.419, 13.223], [1.141, 4.42, 7.828], [4.697, 5.555, 5.868], [1.33, 2.698, 11.783], [9.829, 0.094, 19.087], [2.021, 5.082, 5.463], [1.091, 3.98, 6.261], [1.591, 6.292, 12.365], [2.926, 9.272, 11.556], [6.965, 6.523, 7.011], [10.435, 9.267, 10.623], [4.863, 5.086, 9.614], [1.066, 6.199, 9.707], [5.476, 10.496, 8.611], [8.092, 6.818, 9.41], [4.266, 1.364, 6.649], [8.49, 2.088, 7.018], [3.159, 6.142, 5.993], [2.283, 10.496, 5.678], [6.689, 0.015, 9.62], [4.831, 5.115, 13.384], [1.503, 1.632, 10.569], [5.244, 6.624, 9.946], [9.384, 10.019, 6.638], [2.674, 8.983, 6.191], [4.204, 9.258, 6.769], [2.622, 1.268, 6.661], [8.585, 3.684, 6.675], [8.774, 4.814, 7.855], [2.877, 6.382, 7.58], [2.765, 1.111, 9.737], [6.706, 0.15, 6.442], [2.934, 7.616, 5.309], [1.292, 8.655, 7.023], [1.431, 8.79, 11.049], [8.154, 0.487, 7.169], [1.854, 2.555, 6.083], [9.277, 8.339, 11.275], [3.27, 4.841, 9.565], [6.292, 10.399, 13.483], [5.562, 4.032, 10.661], [9.471, 7.399, 7.241], [5.315, 2.425, 10.838], [7.084, 4.106, 6.084], [7.002, 7.063, 11.765], [9.566, 0.972, 12.667], [6.444, 9.153, 10.48], [4.231, 8.142, 11.708], [10.009, 3.853, 5.828], [5.543, 4.683, 8.231], [2.839, 9.945, 12.98], [9.498, 5.836, 11.455], [8.487, 7.0, 10.959], [2.734, 2.846, 12.494], [7.468, 5.192, 16.194], [2.164, 1.002, 8.221], [5.677, 7.799, 10.975], [2.068, 5.464, 8.644], [0.158, 2.177, 12.805], [6.498, 1.422, 10.384], [8.097, 1.641, 12.345], [8.352, 6.4, 7.874], [6.032, 5.204, 6.758], [10.206, 9.215, 9.015], [9.392, 3.367, 23.046], [1.887, 10.228, 22.427], [4.495, 1.253, 20.993], [7.986, 2.12, 17.331], [4.864, 3.592, 19.898], [7.592, 6.946, 19.512], [3.329, 8.628, 22.876], [2.282, 3.428, 18.901], [8.44, 5.116, 17.46], [8.949, 8.582, 19.461], [9.971, 8.711, 24.691], [5.898, 3.756, 21.684], [1.917, 1.633, 24.352], [3.098, 1.591, 22.689], [8.713, 1.714, 19.147], [5.005, 5.758, 21.668], [8.814, 5.308, 19.38], [4.146, 3.41, 22.842], [8.704, 1.448, 22.841], [0.72, 0.183, 20.675], [7.967, 9.163, 17.855], [6.828, 4.784, 23.586], [6.016, 10.496, 21.643], [2.411, 5.075, 20.875], [9.783, 7.061, 22.805], [7.23, 7.774, 24.617], [5.954, 6.648, 23.665], [4.348, 2.014, 15.242], [9.898, 10.202, 22.551], [1.522, 3.583, 22.552], [1.998, 8.679, 24.506], [7.679, 4.468, 20.924], [5.466, 2.253, 12.486], [0.644, 6.954, 24.266], [1.741, 6.843, 22.567], [4.909, 1.3, 17.969], [4.938, 6.763, 16.69], [10.259, 5.227, 21.045], [1.91, 5.058, 24.575], [5.961, 2.202, 16.389], [3.711, 5.148, 17.208], [9.387, 0.321, 14.137], [6.243, 10.07, 18.12], [5.38, 9.271, 19.902], [8.737, 5.271, 22.807], [0.342, 8.732, 20.492], [0.899, 3.548, 20.524], [8.322, 4.735, 14.894], [1.142, 6.873, 20.54], [3.041, 5.204, 22.866], [0.529, 3.416, 24.246], [10.052, 6.88, 19.097], [8.4, 8.571, 23.212], [9.913, 1.451, 24.534], [3.55, 1.832, 19.361], [9.881, 3.475, 19.105], [9.873, 1.798, 21.048], [7.397, 10.364, 23.21], [3.693, 5.144, 19.238], [9.934, 5.242, 24.587], [7.065, 0.813, 19.765], [5.414, 8.419, 22.429], [7.765, 9.035, 21.054], [2.997, 8.1, 20.924], [3.959, 6.794, 23.927], [4.325, 0.052, 23.114], [6.506, 0.229, 16.185], [2.012, 1.87, 20.966], [6.008, 7.415, 20.622], [6.848, 2.031, 22.148], [5.025, 6.609, 18.936], [0.705, 10.301, 24.14], [3.75, 7.317, 15.212], [4.156, 10.072, 14.768], [7.004, 4.716, 12.928], [2.475, 4.724, 14.66], [2.104, 6.478, 18.833], [7.822, 9.323, 14.994], [0.78, 4.055, 11.126], [3.182, 6.266, 13.612], [5.107, 8.677, 17.212], [6.769, 6.64, 15.93], [7.411, 6.858, 22.212], [7.05, 2.318, 14.556], [1.585, 5.008, 16.66], [3.104, 8.745, 18.709], [6.172, 4.222, 16.46], [3.824, 3.421, 13.947], [9.275, 2.618, 15.461]]}, "structure_after_r2SCAN": {"cell_angstrom": [10.5, 10.5, 30.0], "elements": "O O Si Si Si O O O Si O O Si O O Si O Si O Si Si O O O O O Si O Si O O O O Si O Si Si O O Si O O O O Si O O O O O O Si O O Si O O O O O O Si O Si O Si Si O O O Si Si O O O O O O O Hf O O Hf O Hf O Hf Hf O Hf O Hf Hf O O Hf O O O Hf O O O O O O Hf O O Hf O O Hf O O Hf O Hf O Hf O Hf Hf Hf O Hf O Hf O O O Hf O O O O O O O O O Hf O O Hf O Pb Pb O O Pb O Sc O O O O Pb Pb O Sc Pb", "tags": "11100011100110011011101000011110000000100010011110101111001111101011100022111121112122111221121122212221122111211111211112212211121212112211111211111111111111111", "positions_angstrom": [[3.954, 2.168, 9.99], [9.948, 0.082, 11.394], [0.647, 5.615, 11.226], [5.177, 0.056, 7.048], [10.236, 8.836, 7.434], [8.065, 0.122, 8.747], [2.184, 0.463, 19.314], [3.362, 10.226, 10.309], [6.623, 1.398, 13.285], [1.141, 4.42, 7.828], [4.697, 5.555, 5.868], [1.23, 2.642, 11.8], [9.794, 0.284, 19.209], [2.021, 5.082, 5.463], [1.091, 3.98, 6.261], [1.56, 6.251, 12.367], [2.931, 9.267, 11.553], [6.965, 6.523, 7.011], [10.43, 9.239, 10.631], [4.868, 5.108, 9.614], [1.054, 6.182, 9.707], [5.476, 10.496, 8.611], [8.083, 6.805, 9.406], [4.266, 1.364, 6.649], [8.49, 2.088, 7.018], [3.159, 6.142, 5.993], [2.283, 10.496, 5.678], [6.687, 0.051, 9.624], [4.696, 5.118, 13.412], [1.45, 1.575, 10.588], [5.256, 6.652, 9.911], [9.384, 10.019, 6.638], [2.674, 8.983, 6.191], [4.204, 9.258, 6.769], [2.622, 1.268, 6.661], [8.585, 3.684, 6.675], [8.774, 4.814, 7.855], [2.877, 6.382, 7.58], [2.735, 1.112, 9.755], [6.706, 0.15, 6.442], [2.934, 7.616, 5.309], [1.292, 8.655, 7.023], [1.437, 8.791, 11.037], [8.154, 0.487, 7.169], [1.854, 2.555, 6.083], [9.313, 8.26, 11.268], [3.275, 4.858, 9.564], [6.144, 10.404, 13.625], [5.541, 4.059, 10.683], [9.471, 7.399, 7.241], [5.284, 2.448, 10.845], [7.084, 4.106, 6.084], [6.991, 7.058, 11.746], [9.466, 0.908, 12.695], [6.464, 9.19, 10.5], [4.242, 8.16, 11.668], [10.009, 3.853, 5.828], [5.543, 4.683, 8.231], [2.824, 9.886, 13.0], [9.476, 5.767, 11.442], [8.481, 6.95, 10.96], [2.582, 2.74, 12.62], [7.404, 5.279, 16.284], [2.164, 1.002, 8.221], [5.689, 7.821, 10.956], [2.068, 5.464, 8.644], [-0.008, 2.174, 12.766], [6.476, 1.49, 10.325], [7.968, 1.498, 12.376], [8.352, 6.4, 7.874], [6.032, 5.204, 6.758], [10.206, 9.215, 9.015], [9.352, 3.562, 23.167], [1.846, 10.422, 22.548], [4.459, 1.451, 21.117], [7.952, 2.255, 17.405], [4.804, 3.781, 20.028], [7.542, 7.145, 19.637], [3.288, 8.823, 22.997], [2.232, 3.614, 18.997], [8.323, 5.273, 17.59], [8.904, 8.771, 19.587], [9.93, 8.906, 24.812], [5.855, 3.939, 21.817], [1.876, 1.828, 24.473], [3.057, 1.786, 22.81], [8.674, 1.899, 19.235], [4.958, 5.95, 21.794], [8.747, 5.5, 19.496], [4.105, 3.604, 22.963], [8.663, 1.643, 22.962], [0.685, 0.373, 20.791], [7.927, 9.349, 17.97], [6.787, 4.979, 23.708], [5.981, 10.687, 21.773], [2.36, 5.264, 20.994], [9.742, 7.256, 22.926], [7.189, 7.969, 24.738], [5.914, 6.843, 23.786], [4.271, 2.101, 15.323], [9.857, 10.398, 22.672], [1.481, 3.778, 22.674], [1.957, 8.874, 24.627], [7.613, 4.663, 21.032], [5.401, 2.24, 12.486], [0.603, 7.149, 24.387], [1.7, 7.038, 22.688], [4.871, 1.474, 18.084], [4.9, 6.922, 16.783], [10.198, 5.418, 21.172], [1.869, 5.253, 24.696], [5.885, 2.298, 16.446], [3.676, 5.335, 17.347], [9.338, 0.28, 14.177], [6.193, 10.237, 18.242], [5.352, 9.453, 20.011], [8.696, 5.466, 22.928], [0.291, 8.92, 20.621], [0.84, 3.735, 20.647], [8.276, 4.788, 15.006], [1.082, 7.059, 20.663], [3.0, 5.399, 22.988], [0.488, 3.611, 24.368], [9.995, 7.061, 19.217], [8.359, 8.766, 23.333], [9.872, 1.646, 24.655], [3.514, 2.026, 19.487], [9.832, 3.67, 19.218], [9.838, 1.994, 21.156], [7.356, 10.559, 23.331], [3.658, 5.346, 19.383], [9.893, 5.437, 24.708], [7.034, 1.005, 19.856], [5.373, 8.614, 22.55], [7.725, 9.241, 21.174], [2.961, 8.281, 21.037], [3.918, 6.989, 24.048], [4.284, 0.247, 23.235], [6.461, 0.359, 16.284], [1.976, 2.076, 21.081], [5.953, 7.6, 20.747], [6.806, 2.22, 22.264], [4.968, 6.808, 19.065], [0.664, 10.496, 24.261], [3.76, 7.417, 15.252], [4.044, 10.109, 14.851], [6.884, 4.722, 13.049], [2.41, 4.791, 14.806], [2.033, 6.64, 18.944], [7.759, 9.377, 15.175], [0.787, 4.015, 11.093], [3.088, 6.297, 13.715], [5.077, 8.829, 17.301], [6.715, 6.733, 15.99], [7.366, 7.059, 22.331], [6.962, 2.38, 14.563], [1.536, 5.091, 16.88], [3.053, 8.912, 18.819], [6.111, 4.305, 16.508], [3.674, 3.454, 14.02], [9.203, 2.68, 15.492]]}, "run_times": ["melt and quench of 2 cells with the learned potential PET-MAD, 64 runs (161 atoms): 2,574 to 8,389 s each on 4 vCPUs (AMD EPYC, Intel Xeon).", "r²SCAN relaxation, 128 runs (161 atoms): 114 to 1,259 s each on 16 vCPUs (AMD EPYC, Intel Xeon).", "HSE06 single point, 4 runs (161 atoms): 429 to 962 s each on 16 vCPUs (AMD EPYC, Intel Xeon)."]}